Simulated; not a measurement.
{"formula": "Sr4Rh2TiO9", "space_group": "P321", "property": "spin–orbit splittings at the band edges", "method": {"name": "r²SCAN with spin–orbit coupling", "program": "dft", "known_error": "In our tests on 11 semiconductors with no atom heavier than tellurium, r²SCAN's split-off energies were typically 5% under the measured ones (in Carrier and Wei, arXiv:cond-mat/0403409), while its gaps are usually too narrow, and its spin splittings have had only one test against measurement (Sakano et al., arXiv:1205.3005)."}, "notes": ["The bands, and so the gap, were made self-consistent with spin–orbit coupling, with no atom moved.", "The remaining notes are on the crystal's structure and ground state.", "In our tests on compounds of Rh, Ir, Pd, Pt or Au with oxygen or a halogen, the gap in r²SCAN was typically 30 to 50% narrower than HSE06's, which may itself be too wide."], "values": {"r²SCAN_gap_without_the_coupling_eV": 2.35, "r²SCAN_gap_with_the_coupling_eV": 2.36, "valence_top_at": "Γ", "conduction_bottom_at": "L", "valence_spin_splitting_meV": 0, "valence_spin_splitting_coefficient_α_eV_Å": "under 0.05", "conduction_spin_splitting_meV": 0, "conduction_spin_splitting_coefficient_α_eV_Å": "under 0.05"}, "structure": {"cell": {"a": 9.613, "c": 8.057}, "sites": [["Sr", "3e", 0.3699, 0, 0], ["Sr", "3f", 0.323, 0, 0.5], ["Sr", "6g", 0.0337, 0.7011, 0.7548], ["Rh", "2c", 0, 0, 0.33], ["Rh", "2d", "1/3", "2/3", 0.5603], ["Rh", "2d", "1/3", "2/3", 0.9007], ["Ti", "1a", 0, 0, 0], ["Ti", "2d", "1/3", "2/3", 0.2351], ["O", "3f", 0.8406, 0, 0.5], ["O", "6g", 0.0054, 0.1601, 0.1631], ["O", "6g", 0.1595, 0.5145, 0.7318], ["O", "6g", 0.1829, 0.6831, 0.0654], ["O", "6g", 0.1959, 0.6975, 0.3931]], "relaxed_in": "r²SCAN", "starting_structure": "a guess, made by putting other elements into another crystal's structure, and relaxing or resizing it with learned potentials"}, "ground_state": {"method": "r²SCAN", "program": "dft", "energy_above_hull_meV_per_atom": 0, "magnetic_order": "none"}, "notes_on_the_results": {"notes": ["Without the coupling, neither edge is a threefold level that lies clear of the other bands, so no split-off energy is given.", "Spins at the valence edge: the band's two branches lie within 1 meV of each other. Near Γ they have no splitting that is linear in k, or one with a coefficient under 0.05 eV Å. The fit gives about 0.015, which is too small to be resolved here.", "Spins at the conduction edge: the band's two branches lie within 1 meV of each other. Near L they have no splitting that is linear in k, or one with a coefficient under 0.05 eV Å. The fit gives about 0.016, which is too small to be resolved here."]}, "run_times": {"this_property": ["r²SCAN+SOC single point with band energies (48 atoms, 18 k-points, with a search for the band edges over many further k-points): 4.7 min on 16 vCPUs (AMD EPYC)."]}}